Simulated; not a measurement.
{"formula": "Cu2CdSiS4", "space_group": "Pmn2_1", "property": "relaxed structure and ground state", "method": {"name": "r²SCANh", "program": "dft", "in_general": "The crystal is relaxed with density functional theory in a plane-wave PAW code, using r²SCANh, a hybrid of r²SCAN with a tenth of exact exchange, with spin. DFT starts from a learned potential's guess (PET-MAD or PET-OMat) where that lies near the starting structure, and from the starting structure too where the guess goes far. A few collinear magnetic orders are tried wherever a moment survives, and the relaxation keeps the starting symmetry unless such an order lowers it. All this is at 0 K, for perfectly ordered crystals, without zero-point energy, spin–orbit coupling, a Hubbard U or long-range dispersion forces. Here r²SCAN relaxes each crystal first and searches its magnetic orders. r²SCANh then relaxes it again on a coarser k-mesh, and its energy is corrected to the usual mesh by the change that r²SCAN shows between the two. That leaves an error of about 2 meV per atom in an insulator, and up to 20 in a metal. Where both functionals give a crystal no moments and a gap of over 0.15 eV, and r²SCAN shows that the coarser mesh displaces its structure, that is corrected in the same way."}, "values": {"volume_Å3_per_atom": 19.14, "density_g_per_cm3": 4.29, "formation_energy_eV_per_atom": -0.688, "band_gap_eV": 2.18, "least_direct_gap_eV": 2.18, "magnetic_order": "none"}, "structure": {"cell": {"a": 7.614, "b": 6.447, "c": 6.238}, "sites": [["Cu", "4b", 0.2482, 0.1757, 0], ["Cd", "2a", 0, 0.3466, 0.4961], ["Si", "2a", 0, 0.6807, 0.9936], ["S", "2a", 0, 0.3608, 0.9031], ["S", "2a", 0, 0.7073, 0.3352], ["S", "4b", 0.2233, 0.8395, 0.8667]], "relaxed_in": "r²SCANh", "starting_structure": "a calculated one from the Materials Project", "before_relaxation": {"space_group": "Pmn2_1", "cell": {"a": 7.661, "b": 6.495, "c": 6.284}, "sites": [["Cu", "4b", 0.2482, 0.1756, 0], ["Cd", "2a", 0, 0.349, 0.497], ["Si", "2a", 0, 0.6812, 0.993], ["S", "2a", 0, 0.3594, 0.9047], ["S", "2a", 0, 0.7099, 0.3356], ["S", "4b", 0.2239, 0.8411, 0.8655]]}}, "notes_on_the_results": {"notes": ["Relaxed Cu₂CdSiS₄: space group Pmn2_1, 16 atoms in the primitive cell, 19.14 Å³ per atom, 4.29 g/cm³", "Neighbours: Cu has 4 S (2 at 2.30, 1 at 2.32 and 1 at 2.33 Å) [CuS₄ tetrahedron, angles 102 to 113°]. Cd has 4 S (1 at 2.53, 1 at 2.54 and 2 at 2.55 Å) [CdS₄ tetrahedron]. Si has 4 S at 2.14 Å [SiS₄ tetrahedron]. S1 has 1 Si at 2.14 Å, 2 Cu at 2.32 Å and 1 Cd at 2.54 Å. S2 has 1 Si at 2.14 Å, 2 Cu at 2.30 Å and 1 Cd at 2.53 Å. S3 has 1 Si at 2.14 Å, 2 Cu at 2.30 and 2.33 Å and 1 Cd at 2.55 Å. The shortest Cu–Cd distance is 3.63 Å, Cu–Si 3.71 Å, Cd–Si 3.78 Å and Cu–Cu 3.78 Å.", "Formation energy: −0.688 eV per atom, from fcc Cu (space group Fm-3m), hcp Cd (space group P6_3/mmc), Si (space group Fd-3m) and orthorhombic S₈ (space group Fddd).", "Magnetism: no moments.", "r²SCAN had relaxed the crystal to 19.11 Å³ per atom.", "Band gap (r²SCANh): 2.18 eV, direct, at Γ. On this structure r²SCAN's gap is 1.45 eV, and direct."]}, "run_times": {"this_calculation": ["r²SCAN single point, 4 runs (16 atoms): from 10 s (3×3×3 k-mesh) to 49 s (120 k-points) on 4 vCPUs, summing to 2.4 min.", "r²SCAN relaxation (16 atoms, 36 k-points, 5 steps): 17 s on 4 vCPUs (AMD EPYC).", "r²SCANh relaxation (16 atoms, 3×3×3 k-mesh, 4 steps): 48 s on 16 vCPUs (Intel Xeon).", "r²SCAN single point with band energies (16 atoms, 36 k-points, bands at 72 k-points): 17 s on 16 vCPUs (Intel Xeon).", "r²SCAN single point with band energies (16 atoms, 36 k-points, bands at 4 k-points): 11 s on 4 vCPUs (AMD EPYC).", "r²SCANh single point with band energies (16 atoms, 54 k-points, bands at 1 k-point): 69 s on 16 vCPUs (Intel Xeon).", "Together these used 47 vCPU-minutes."]}}